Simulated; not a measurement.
{"series": "Loss of X from BClX2 as a radical, in the gas", "what_changes": "the ligand X", "about": "These values are gathered from the members' own records, and the series may have further members that aren't given here. A pair of members is compared in the methods that have both. The methods disagree on it if two put it in opposite orders, each by more than any stated margin, and it's otherwise too close to tell if one is within that margin. Signs are counted likewise. A percentage is null where the mean size is within the margin. Agreement between methods doesn't show that they're right.", "quantities": [{"quantity": "the reaction's enthalpy at 298 K, in kJ/mol", "methods_and_checks": ["Single points, in Gaussian bases, on PBE0-D3(BJ) structures, with shared vibrational and spin–orbit terms. CCSD(T) is in a triple-zeta basis, with MP2's correction to quadruple zeta. A member may never have been made. The check that follows covers only the members that are marked as within it. On 36 measured main-group bond enthalpies (nearly all to H, halogens or alkyls, and none of them to Ga or In), ωB97M-V is off by a mean of 10 kJ/mol (3.1%), and passes the marks that were set beforehand."], "members": [{"member": "BMe2Cl (X = Me)", "ωB97M-V": 446.9, "PBE0-D3(BJ)": 427.8, "r²SCAN-D4": 405.8, "ωB97M(2)": 444.1, "CCSD(T)": 434.0}, {"member": "BF2Cl (X = F)", "ωB97M-V": 706.6, "PBE0-D3(BJ)": 683.4, "r²SCAN-D4": 684.6, "ωB97M(2)": 700.1, "CCSD(T)": 700.9}, {"member": "BCl(NH2)2 (X = NH2, amido)", "ωB97M-V": 546.6, "PBE0-D3(BJ)": 524.8, "r²SCAN-D4": 506.9, "ωB97M(2)": 543.5, "CCSD(T)": 532.8}, {"member": "BCl(NMe2)2 (X = NMe2, dimethylamido)", "ωB97M-V": 472.3, "PBE0-D3(BJ)": 445.9, "r²SCAN-D4": 425.0, "ωB97M(2)": 471.1, "CCSD(T)": 465.0}, {"member": "BCl(OH)2 (X = OH, hydroxo)", "ωB97M-V": 619.1, "PBE0-D3(BJ)": 597.8, "r²SCAN-D4": 590.1, "ωB97M(2)": 616.5, "CCSD(T)": 611.9}, {"member": "BCl(OiPr)2 (X = OiPr, isopropoxo)", "ωB97M-V": 571.0, "PBE0-D3(BJ)": 542.0, "r²SCAN-D4": 530.4, "ωB97M(2)": 570.1, "CCSD(T)": 570.1}], "agreement": {"margin": 4.0, "all methods": {"on_each_member's_sign": {"agree": 6, "disagree": 0}, "on_each_pair's_order": {"agree": 15, "disagree": 0}}, "PBE0-D3(BJ) against ωB97M-V": {"on_each_member's_sign": {"agree": 6, "disagree": 0}, "on_each_pair's_order": {"agree": 15, "disagree": 0}, "mean_difference": -23.5, "mean_absolute_difference_as_percent_of_the_mean_size": 4.2, "mean_absolute_difference_in_changes_between_members_as_percent_of_their_mean_size": 3.8}, "r²SCAN-D4 against ωB97M-V": {"on_each_member's_sign": {"agree": 6, "disagree": 0}, "on_each_pair's_order": {"agree": 15, "disagree": 0}, "mean_difference": -36.6, "mean_absolute_difference_as_percent_of_the_mean_size": 6.5, "mean_absolute_difference_in_changes_between_members_as_percent_of_their_mean_size": 9.3}, "ωB97M(2) against ωB97M-V": {"on_each_member's_sign": {"agree": 6, "disagree": 0}, "on_each_pair's_order": {"agree": 15, "disagree": 0}, "mean_difference": -2.85, "mean_absolute_difference_as_percent_of_the_mean_size": 0.5, "mean_absolute_difference_in_changes_between_members_as_percent_of_their_mean_size": 1.9}, "CCSD(T) against ωB97M-V": {"on_each_member's_sign": {"agree": 6, "disagree": 0}, "on_each_pair's_order": {"agree": 15, "disagree": 0}, "mean_difference": -7.97, "mean_absolute_difference_as_percent_of_the_mean_size": 1.4, "mean_absolute_difference_in_changes_between_members_as_percent_of_their_mean_size": 4.9}}}, {"quantity": "the length of the bond that breaks, in Å", "methods_and_checks": ["Relaxed in PBE0-D3(BJ), in the DFT code. On 33 measured gas-phase bond lengths, PBE0-D3(BJ) is off by a mean of 0.009 Å (0.5%), and passes the marks that were set beforehand."], "members": [{"member": "BMe2Cl (X = Me)", "PBE0-D3(BJ)": 1.557}, {"member": "BF2Cl (X = F)", "PBE0-D3(BJ)": 1.311}, {"member": "BCl(NH2)2 (X = NH2, amido)", "PBE0-D3(BJ)": 1.404}, {"member": "BCl(NMe2)2 (X = NMe2, dimethylamido)", "PBE0-D3(BJ)": 1.413}, {"member": "BCl(OH)2 (X = OH, hydroxo)", "PBE0-D3(BJ)": 1.349}, {"member": "BCl(OiPr)2 (X = OiPr, isopropoxo)", "PBE0-D3(BJ)": 1.349}]}]}